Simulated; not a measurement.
{"formula": "NbPdPt", "space_group": "Pmmm", "property": "orbital make-up of the electronic states", "method": {"name": "r²SCAN, with Löwdin's projections of the states", "program": "our DFT code", "known_error": "In our tests on 61 crystals, our DFT code and VASP agreed within 0.05 eV on a centre and 1 point on a share nine times in ten, but another choice of orbitals often changes a share by 10 to 60% of itself, and typically moves a centre by 0.1 eV, or by 0.3 for an early metal's d and 0.7 for a metal's p."}, "notes": ["Our DFT code projects the states on free atoms' orbitals, made orthogonal by Löwdin's method, and our own script averages over energy, so counts and shares are approximate.", "A shell's centre is the mean energy of the middle 80% of its filled states, over all its element's atoms, and its marks are the means around their 10% and 90% points. Its count includes its share of the bonds, so a formally empty shell has one too.", "Energies are from the Fermi level, and states are counted down to −12 eV, or −17 for Nb 4d. A shell may have gaps between its marks, so its centre is a mean and needn't be a level. Weight in a distant band can pull a mark far out, and the centre too.", "Densities of states are of both spins, and are converged to about 5%, except beside narrow peaks and in dips. Those at the Fermi level are averaged over about 0.1 eV, so beside a steep edge they take in its tail.", "The rest of the states lies in shells that aren't named, such as most elements' outer s, or in no orbital, as between the atoms. Most metals' empty p shells aren't projected on, so their neighbours' counts and shares take in part of that weight.", "These states are calculated without spin–orbit coupling, which would split Pt 5d."], "caution": "The crystal's structure or ground state is in some doubt; see the notes after the results.", "structure": {"cell": {"a": 2.821, "b": 3.946, "c": 8.458}, "sites": [["Nb", "1a", 0, 0, 0], ["Nb", "1h", 0.5, 0.5, 0.5], ["Pd", "2q", 0, 0, 0.3364], ["Pt", "2t", 0.5, 0.5, 0.1675]], "relaxed_in": "r²SCAN", "starting_structure": "a calculated one from the Open Quantum Materials Database"}, "values": {"filled_shells": {"Nb 4d": {"electrons_per_atom": 4.1, "centre_eV": -2.74, "lower_mark_eV": -5.7, "upper_mark_eV": -0.4}, "Pd 4d": {"electrons_per_atom": 9.2, "centre_eV": -3.44, "lower_mark_eV": -5.4, "upper_mark_eV": -1.5}, "Pt 5d": {"electrons_per_atom": 8.9, "centre_eV": -3.71, "lower_mark_eV": -5.7, "upper_mark_eV": -1.5}}, "states_at_the_fermi_level_per_eV_per_atom": 0.58, "mean_states_per_eV_per_atom_in_ranges_from_the_fermi_level": {"−1.5 to 0 eV": 0.79, "−0.3 to 0 eV": 0.65, "0 to 0.3 eV": 0.54, "0 to 1.5 eV": 0.49}, "shares_at_the_fermi_level_percent": {"Nb 4d": 52, "Pt 5d": 16, "Pd 4d": 15, "the rest": 16}, "states_at_the_fermi_level_per_eV_per_atom_of_its_element": {"Nb 4d": 0.92, "Pd 4d": 0.27, "Pt 5d": 0.28}}, "ground_state": {"method": "r²SCAN", "program": "our DFT code", "energy_above_hull_meV_per_atom": 32, "magnetic_order": "none"}, "notes_on_the_results": {"notes": ["Within 1.5 eV of the Fermi level the density of states, per eV and atom and averaged over about 0.1 eV, is highest (1.38) at the lower end of that range. Within 1.5 eV of the Fermi level it is lowest (0.39) at +1.30 eV.", "The remaining notes are on the crystal's structure and ground state.", "The crystal lies 32 meV per atom above another structure of this formula, one from OQMD in space group Cmcm."]}, "run_times": {"this_property": ["Our DFT code, r²SCAN single point with density of states (6 atoms, 585 k-points, 3,128-point k-mesh for the density of states): 10 s on 16 vCPUs (AMD EPYC)."]}}